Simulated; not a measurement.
{"series": "Responses to fields and strains: Fluorite oxides with 2 La on cation sites and 1 anion vacancy, in a cell of 32 formula units, as a (111) film at -1% strain", "what_changes": "the host", "about": "These values are gathered from the members' own records, and the series may have further members that aren't given here. A pair of members is compared in the methods that have both. The methods disagree on it if two put it in opposite orders, each by more than any stated margin, and it's otherwise too close to tell if one is within that margin. Signs are counted likewise. A percentage is null where the mean size is within the margin. Agreement between methods doesn't show that they're right.", "quantities": [{"quantity": "the polar phase's static permittivity normal to the film", "methods_and_checks": ["DFT, for one domain at 0 K, from structures that the learned potential PET-MAD proposed. Each functional has its own relaxations. Against measurements, the static permittivity of stress-free cells in r²SCAN+rVV10 had errors of −31 to +145% (8 values) in HfO2 and its alloys and −11 to +27% (6 values) in ZrO2 and its alloys."], "members": [{"member": "Hf0.5Zr0.5O2", "r²SCAN+rVV10": 24.2, "r²SCAN": 25.6, "PBEsol": 25.6, "LDA": 23.8}, {"member": "HfO2", "r²SCAN+rVV10": 22.5, "r²SCAN": 23.6, "PBEsol": 23.7, "LDA": 22.3}, {"member": "ZrO2", "r²SCAN+rVV10": 26.5, "r²SCAN": 27.8, "PBEsol": 27.8, "LDA": 25.9}], "agreement": {"margin": 0.3, "all methods": {"on_each_member's_sign": {"agree": 3, "disagree": 0}, "on_each_pair's_order": {"agree": 3, "disagree": 0}}, "r²SCAN against r²SCAN+rVV10": {"on_each_member's_sign": {"agree": 3, "disagree": 0}, "on_each_pair's_order": {"agree": 3, "disagree": 0}, "mean_difference": 1.27, "mean_absolute_difference_as_percent_of_the_mean_size": 5.2, "mean_absolute_difference_in_changes_between_members_as_percent_of_their_mean_size": 7.5}, "PBEsol against r²SCAN+rVV10": {"on_each_member's_sign": {"agree": 3, "disagree": 0}, "on_each_pair's_order": {"agree": 3, "disagree": 0}, "mean_difference": 1.3, "mean_absolute_difference_as_percent_of_the_mean_size": 5.3, "mean_absolute_difference_in_changes_between_members_as_percent_of_their_mean_size": 5.0}, "LDA against r²SCAN+rVV10": {"on_each_member's_sign": {"agree": 3, "disagree": 0}, "on_each_pair's_order": {"agree": 3, "disagree": 0}, "mean_difference": -0.4, "mean_absolute_difference_as_percent_of_the_mean_size": 1.6, "mean_absolute_difference_in_changes_between_members_as_percent_of_their_mean_size": 10.0}}}, {"quantity": "the polar phase's e33, in C/m²", "methods_and_checks": ["DFT, for one domain at 0 K, from structures that the learned potential PET-MAD proposed. Each functional has its own relaxations. Signs are for an axis along the polarisation, as counted from the fluorite structure. This quantity wasn't checked against measurements in HfO2 or ZrO2."], "members": [{"member": "Hf0.5Zr0.5O2", "r²SCAN+rVV10": -1.67, "r²SCAN": -1.49, "PBEsol": -1.57, "LDA": -1.82}, {"member": "HfO2", "r²SCAN+rVV10": -1.55, "r²SCAN": -1.41, "PBEsol": -1.47, "LDA": -1.66}, {"member": "ZrO2", "r²SCAN+rVV10": -1.84, "r²SCAN": -1.61, "PBEsol": -1.72, "LDA": -2.05}], "agreement": {"margin": 0.015, "all methods": {"on_each_member's_sign": {"agree": 3, "disagree": 0}, "on_each_pair's_order": {"agree": 3, "disagree": 0}}, "r²SCAN against r²SCAN+rVV10": {"on_each_member's_sign": {"agree": 3, "disagree": 0}, "on_each_pair's_order": {"agree": 3, "disagree": 0}, "mean_difference": 0.183, "mean_absolute_difference_as_percent_of_the_mean_size": 10.9, "mean_absolute_difference_in_changes_between_members_as_percent_of_their_mean_size": 31.0}, "PBEsol against r²SCAN+rVV10": {"on_each_member's_sign": {"agree": 3, "disagree": 0}, "on_each_pair's_order": {"agree": 3, "disagree": 0}, "mean_difference": 0.1, "mean_absolute_difference_as_percent_of_the_mean_size": 5.9, "mean_absolute_difference_in_changes_between_members_as_percent_of_their_mean_size": 13.8}, "LDA against r²SCAN+rVV10": {"on_each_member's_sign": {"agree": 3, "disagree": 0}, "on_each_pair's_order": {"agree": 3, "disagree": 0}, "mean_difference": -0.157, "mean_absolute_difference_as_percent_of_the_mean_size": 9.3, "mean_absolute_difference_in_changes_between_members_as_percent_of_their_mean_size": 34.5}}}, {"quantity": "the polar phase's d33 with its plane clamped, in pm/V", "methods_and_checks": ["DFT, for one domain at 0 K, from structures that the learned potential PET-MAD proposed. Each functional has its own relaxations. Signs are for an axis along the polarisation, as counted from the fluorite structure. This quantity wasn't checked against measurements in HfO2 or ZrO2."], "members": [{"member": "Hf0.5Zr0.5O2", "r²SCAN+rVV10": -4.66, "r²SCAN": -5.92, "PBEsol": -4.4, "LDA": -3.58}, {"member": "HfO2", "r²SCAN+rVV10": -4.02, "r²SCAN": -5.04, "PBEsol": -3.84, "LDA": -3.08}, {"member": "ZrO2", "r²SCAN+rVV10": -4.96, "r²SCAN": -5.97, "PBEsol": -4.56, "LDA": -3.77}], "agreement": {"margin": 0.05, "all methods": {"on_each_member's_sign": {"agree": 3, "disagree": 0}, "on_each_pair's_order": {"agree": 2, "disagree": 0, "too_close_to_tell": 1}}, "r²SCAN against r²SCAN+rVV10": {"on_each_member's_sign": {"agree": 3, "disagree": 0}, "on_each_pair's_order": {"agree": 2, "disagree": 0, "too_close_to_tell": 1}, "mean_difference": -1.1, "mean_absolute_difference_as_percent_of_the_mean_size": 24.1, "mean_absolute_difference_in_changes_between_members_as_percent_of_their_mean_size": 26.6}, "PBEsol against r²SCAN+rVV10": {"on_each_member's_sign": {"agree": 3, "disagree": 0}, "on_each_pair's_order": {"agree": 3, "disagree": 0}, "mean_difference": 0.28, "mean_absolute_difference_as_percent_of_the_mean_size": 6.2, "mean_absolute_difference_in_changes_between_members_as_percent_of_their_mean_size": 23.4}, "LDA against r²SCAN+rVV10": {"on_each_member's_sign": {"agree": 3, "disagree": 0}, "on_each_pair's_order": {"agree": 3, "disagree": 0}, "mean_difference": 1.07, "mean_absolute_difference_as_percent_of_the_mean_size": 23.5, "mean_absolute_difference_in_changes_between_members_as_percent_of_their_mean_size": 26.6}}}, {"quantity": "the tetragonal phase's static permittivity normal to the film, with its fourfold axis at about 55° to the film's normal", "methods_and_checks": ["DFT, for one domain at 0 K, from structures that the learned potential PET-MAD proposed. Each functional has its own relaxations. Against measurements, the static permittivity of stress-free cells in r²SCAN+rVV10 had errors of −31 to +145% (8 values) in HfO2 and its alloys and −11 to +27% (6 values) in ZrO2 and its alloys."], "members": [{"member": "Hf0.5Zr0.5O2", "note": "In every method the tetragonal cell has distorted with the cell's own period, and only 30 to 61% of the Hf and Zr that could have eight bonds keep them. That can halve its permittivity.", "r²SCAN+rVV10": 43.6, "r²SCAN": 33.8, "PBEsol": 42.9, "LDA": 42.9}, {"member": "HfO2", "note": "In every method the tetragonal cell has distorted with the cell's own period, and only 30 to 53% of the Hf and Zr that could have eight bonds keep them. That can halve its permittivity.", "r²SCAN+rVV10": 34.0, "r²SCAN": 34.1, "PBEsol": 40.9, "LDA": 39.2}, {"member": "ZrO2", "note": "In r²SCAN the tetragonal cell has distorted with the cell's own period, and only 72% of the Hf and Zr that could have eight bonds keep them. That can halve its permittivity. The other methods are in a less distorted form.", "r²SCAN+rVV10": 135.8, "r²SCAN": 65.4, "PBEsol": 136.2, "LDA": 49.3}], "agreement": {"margin": 0.5, "all methods": {"on_each_member's_sign": {"agree": 3, "disagree": 0}, "on_each_pair's_order": {"agree": 2, "disagree": 0, "too_close_to_tell": 1}}, "r²SCAN against r²SCAN+rVV10": {"on_each_member's_sign": {"agree": 3, "disagree": 0}, "on_each_pair's_order": {"agree": 2, "disagree": 0, "too_close_to_tell": 1}, "mean_difference": -26.7, "mean_absolute_difference_as_percent_of_the_mean_size": 37.6, "mean_absolute_difference_in_changes_between_members_as_percent_of_their_mean_size": 69.3}, "PBEsol against r²SCAN+rVV10": {"on_each_member's_sign": {"agree": 3, "disagree": 0}, "on_each_pair's_order": {"agree": 3, "disagree": 0}, "mean_difference": 2.2, "mean_absolute_difference_as_percent_of_the_mean_size": 3.7, "mean_absolute_difference_in_changes_between_members_as_percent_of_their_mean_size": 7.5}, "LDA against r²SCAN+rVV10": {"on_each_member's_sign": {"agree": 3, "disagree": 0}, "on_each_pair's_order": {"agree": 3, "disagree": 0}, "mean_difference": -27.3, "mean_absolute_difference_as_percent_of_the_mean_size": 43.3, "mean_absolute_difference_in_changes_between_members_as_percent_of_their_mean_size": 90.1}}}]}